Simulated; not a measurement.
{"formula": "Y2Co2Zn15", "space_group": "R-3m", "property": "relaxed structure and formation energy", "method": {"name": "r²SCAN", "program": "dft", "known_error": "On magnetic metals in our tests, it missed measured formation enthalpies by 0.08 eV per atom and volumes by 2% on average. Its competing phases and elements may have used any of our builds. Put on one zero, their energies agreed within 0.13 meV per atom in nine of ten, but about one magnetic run in fifty ended in another state."}, "notes": ["A learned potential took the relaxation's first steps, and DFT finished it. No distortion of lower symmetry was looked for, except any that an order of spins or orbitals brings, so the crystal may be unstable against one.", "The hull is built from a list of measured and predicted phases of these elements, in the same method. Most of those were relaxed by a learned potential and then loosely by DFT, which in a few left the potential's cell as it was.", "In our tests the cohesive energies of 22 transition metals missed by 0.4 eV per atom on average, and a compound carries its elements' errors in proportion.", "The states at the Fermi level are averaged over about 0.1 eV.", "A label such as Zn1 counts that element's sites, in the structure's order.", "The formation energy is relative to hcp Y (ferromagnetic in r²SCAN, unlike the real metal; the moments lower that metal by about 40 meV per Y atom), ferromagnetic fcc Co (lower in r²SCAN than its usual form) and hcp Zn.", "Our list of phases has no other structure of this formula, so none was compared.", "r²SCAN puts the magnetic metals Cr, Fe and Co too low in energy beside many of their compounds, so one that has been made can seem unstable, most of all where that element is among its competing phases. In our tests, the formation energies of CoSb, Co₂P, Zr₂Co, HfCo₂, FeGe, FeSi and Cr₃Si lay about 0.1 to 0.2 eV per atom above measured ones, but those of Pt's alloys with Cr or Fe (CrPt₃, FePt, FePt₃ and Fe₃Pt) lay about as far below.", "r²SCAN can give a metal moments that are too large, or that the real one lacks, and can choose the wrong order."], "caution": "Some of these results are doubtful; see the notes after them.", "structure": {"cell": {"a": 8.795, "c": 12.821}, "sites": [["Y", "6c", 0, 0, 0.3326], ["Co", "6c", 0, 0, 0.0942], ["Zn", "9d", 0.5, 0, 0.5], ["Zn", "18f", 0.2846, 0, 0], ["Zn", "18h", 0.1659, 0.8341, 0.4845]], "relaxed_in": "r²SCAN", "before_relaxation": {"source": "a calculated one from the Alexandria database", "space_group": "R-3m", "cell": {"a": 8.876, "c": 13.042}, "sites": [["Y", "6c", 0, 0, 0.3328], ["Co", "6c", 0, 0, 0.0926], ["Zn", "9d", 0.5, 0, 0.5], ["Zn", "18f", 0.2855, 0, 0], ["Zn", "18h", 0.1663, 0.8337, 0.4836]]}}, "values": {"formation_energy_eV_per_atom": -0.223, "energy_above_hull_meV_per_atom": 43, "cohesive_energy_eV_per_atom": 2.32, "band_gap_eV": 0.0, "states_at_fermi_level_per_eV_per_atom": 0.32, "unenhanced_sommerfeld_coefficient_mJ_per_K2_per_mol_of_atoms": 0.75, "density_g_per_cm3": 7.4, "volume_Å3_per_atom": 15.07, "magnetic_order": "antiferromagnetic", "kind_of_order_is_decided_in_this_method": true, "net_moment_μB_per_formula_unit": 0.0, "dimensions_of_bonding": 3, "is_polar": false, "nearest_neighbours_Å": {"Co–Co": 2.42, "Zn–Zn": 2.5, "Y–Co": 3.06}, "neighbours": {"Y": "1 Co at 3.06 Å and 18 Zn at 3.17 to 3.45 Å", "Co": "1 Co at 2.42 Å, 12 Zn (3 at 2.70, 6 at 2.78 and 3 at 2.79 Å) and 1 Y at 3.06 Å", "Zn1": "8 Zn (4 at 2.50 and 4 at 2.55 Å), 2 Co at 2.70 Å and 2 Y at 3.31 Å [icosahedron]", "Zn2": "8 Zn (4 at 2.50, 2 at 2.68 and 2 at 2.71 Å), 2 Co at 2.78 Å and 2 Y at 3.17 Å [distorted icosahedron]", "Zn3": "8 Zn at 2.55 to 2.71 Å, 1 Co at 2.79 Å and 3 Y (1 at 3.19, 1 at 3.20 and 1 at 3.45 Å)"}, "lowest_mixture_of_other_formulas": [{"formula": "Y3Zn22", "space_group": "I4_1/amd", "share_of_atoms": 0.752, "formation_energy_eV_per_atom": -0.3, "structure_is_by_analogy": true}, {"formula": "Y2Zn17", "space_group": "R-3m", "share_of_atoms": 0.143, "formation_energy_eV_per_atom": -0.283, "structure_is_from": "the Materials Project"}, {"formula": "Co", "share_of_atoms": 0.105}], "energy_above_that_mixture_meV_per_atom": 43}, "notes_on_the_results": {"notes": ["In its magnetic order, a distortion shifts atoms by up to 0.01 Å, which is averaged out in the structure that is given."]}, "run_times": {"relaxation_and_ground_state": ["The learned potential PET-OMat, first guess at the structure, which DFT may not use (19 atoms): 9 s on 4 vCPUs (AMD EPYC).", "r²SCAN single point, 2 runs (19 atoms): 24 s (112 k-points, light settings) and 27 s (32 k-points, spin-polarised) on 4 vCPUs (Intel Xeon).", "r²SCAN single point, 12 runs (spin-polarised): from 8 s (19 atoms, 112 k-points, light settings) to 2.7 min (38 atoms, 200 k-points) on 16 vCPUs, summing to 7.5 min.", "r²SCAN relaxation, 2 runs (spin-polarised): 30 s (19 atoms, 175 k-points, 5 steps) and 57 s (38 atoms, 72 k-points, 4 steps) on 16 vCPUs (Intel Xeon).", "r²SCAN single point with band energies (38 atoms, 200 k-points, bands at 133 k-points, spin-polarised): 4.5 min on 16 vCPUs (Intel Xeon).", "Together these used 3.7 vCPU-hours."]}}